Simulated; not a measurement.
{"series": "Wet etching by H₂O₂, as an oxidant, with 3 further water molecules: Ge(SiH₃)–SiH₃, with H or OH on the centre", "what_changes": "the number of OH groups on the centre", "about": "These values are gathered from the members' own records, and the series may have further members that aren't given here. A pair of members is compared in the methods that have both. The methods disagree on it if two put it in opposite orders, each by more than any stated margin, and it's otherwise too close to tell if one is within that margin. Signs are counted likewise. A percentage is null where the mean size is within the margin. Agreement between methods doesn't show that they're right.", "quantities": [{"quantity": "the free-energy barrier at 25 °C, in kJ/mol, as the largest rise from the separate reactants, their complex or an intermediate", "methods_and_checks": ["Each cluster is a free molecule, whose name gives the bond that breaks after a dash, or as atoms 1 and 2 of its SMILES, and one step's rate isn't a film's etch rate. The functionals' values are def2-TZVPD single points by PySCF 2.15.1, in SMD water unless another continuum is named, on B3LYP-D4's structures, which a learned potential proposed, and with B3LYP-D4's vibrations. Any CCSD(T) is Psi4 1.11's DLPNO, with MP2's correction to the basis limit and ωB97M-V's solvation. The separate reactants are the cluster alone, and the etchant with its waters, each at 1 mol/L but for water, which is pure. Every method's barrier is along the path whose top is the lowest found by ωB97M-V, though it may start from a minimum beside that path, and every method's highest free energy is on that same path, which needn't be the lowest by the other methods. These calculations missed their check against measurements. ωB97M-V's barriers are 13 kJ/mol (17%) off on average for molecules in water, and order 49 of 53 clearly different pairs rightly, but its differences are about as far off as the measured ones are large. Against films' etch rates it's 27 kJ/mol (30%) off for Si, Ge and their compounds, and 44 (54%) too low for metals' oxides. It orders only 24 of 35 clear pairs of films rightly, and wrongly makes nitride faster than silica in dilute HF, and Ge slower than Si in H₂O₂.", "In our oxidations by peroxides, ωB97M-V is on average 14 kJ/mol (about 12% of the barrier) above CCSD(T) at 100 highest saddles whose O–O is over 1.7 Å, by up to 49, but on average level with it at 292 shorter ones. So a barrier with a long O–O is probably too high, and its choice between two mechanisms with unlike O–O lengths is unreliable.", "The products' complex is the lowest oxidised form that was found, which may lie further steps beyond the last saddle."], "members": [{"member": "GeH₂(SiH₃)–SiH₃", "note": "Oxidation in several steps.", "ωB97M-V": 131.7, "PBE0-D3(BJ)": 115.7, "r²SCAN-D4": 87.9, "LC-ωPBE-D3(BJ)": 148.8, "CCSD(T)": 133.8, "ωB97M-V in C-PCM": 138.9}, {"member": "GeH(SiH₃)(OH)–SiH₃", "note": "Oxidation in several steps.", "ωB97M-V": 87.0, "PBE0-D3(BJ)": 87.4, "r²SCAN-D4": 69.1, "LC-ωPBE-D3(BJ)": 122.4, "ωB97M-V in C-PCM": 84.7}, {"member": "Ge(SiH₃)(OH)₂–SiH₃", "note": "Oxidation in several steps.", "ωB97M-V": 84.9, "PBE0-D3(BJ)": 79.8, "r²SCAN-D4": 68.3, "LC-ωPBE-D3(BJ)": 110.6, "CCSD(T)": 98.0, "ωB97M-V in C-PCM": 86.0}], "agreement": {"margin": 4.0, "all methods": {"on_each_member's_sign": {"agree": 3, "disagree": 0}, "on_each_pair's_order": {"agree": 2, "disagree": 0, "too_close_to_tell": 1}}, "PBE0-D3(BJ) against ωB97M-V": {"on_each_member's_sign": {"agree": 3, "disagree": 0}, "on_each_pair's_order": {"agree": 2, "disagree": 0, "too_close_to_tell": 1}, "mean_difference": -6.9, "mean_absolute_difference_as_percent_of_the_mean_size": 7.1, "mean_absolute_difference_in_changes_between_members_as_percent_of_their_mean_size": 35.0}, "r²SCAN-D4 against ωB97M-V": {"on_each_member's_sign": {"agree": 3, "disagree": 0}, "on_each_pair's_order": {"agree": 2, "disagree": 0, "too_close_to_tell": 1}, "mean_difference": -26.1, "mean_absolute_difference_as_percent_of_the_mean_size": 25.8, "mean_absolute_difference_in_changes_between_members_as_percent_of_their_mean_size": 58.1}, "LC-ωPBE-D3(BJ) against ωB97M-V": {"on_each_member's_sign": {"agree": 3, "disagree": 0}, "on_each_pair's_order": {"agree": 2, "disagree": 0, "too_close_to_tell": 1}, "mean_difference": 26.1, "mean_absolute_difference_as_percent_of_the_mean_size": 25.8, "mean_absolute_difference_in_changes_between_members_as_percent_of_their_mean_size": 39.1}, "ωB97M-V in C-PCM against ωB97M-V": {"on_each_member's_sign": {"agree": 3, "disagree": 0}, "on_each_pair's_order": {"agree": 2, "disagree": 0, "too_close_to_tell": 1}, "mean_difference": 2.0, "mean_absolute_difference_as_percent_of_the_mean_size": 3.5, "mean_absolute_difference_in_changes_between_members_as_percent_of_their_mean_size": 20.3}, "CCSD(T) against ωB97M-V": {"on_each_member's_sign": {"agree": 2, "disagree": 0}, "on_each_pair's_order": {"agree": 1, "disagree": 0}, "mean_difference": 7.6, "mean_absolute_difference_as_percent_of_the_mean_size": 7.0, "mean_absolute_difference_in_changes_between_members_as_percent_of_their_mean_size": 23.5}}}, {"quantity": "the path's highest free energy above the separate reactants at 25 °C, in kJ/mol", "methods_and_checks": ["Each cluster is a free molecule, whose name gives the bond that breaks after a dash, or as atoms 1 and 2 of its SMILES, and one step's rate isn't a film's etch rate. The functionals' values are def2-TZVPD single points by PySCF 2.15.1, in SMD water unless another continuum is named, on B3LYP-D4's structures, which a learned potential proposed, and with B3LYP-D4's vibrations. Any CCSD(T) is Psi4 1.11's DLPNO, with MP2's correction to the basis limit and ωB97M-V's solvation. The separate reactants are the cluster alone, and the etchant with its waters, each at 1 mol/L but for water, which is pure. Every method's barrier is along the path whose top is the lowest found by ωB97M-V, though it may start from a minimum beside that path, and every method's highest free energy is on that same path, which needn't be the lowest by the other methods. These calculations missed their check against measurements. ωB97M-V's barriers are 13 kJ/mol (17%) off on average for molecules in water, and order 49 of 53 clearly different pairs rightly, but its differences are about as far off as the measured ones are large. Against films' etch rates it's 27 kJ/mol (30%) off for Si, Ge and their compounds, and 44 (54%) too low for metals' oxides. It orders only 24 of 35 clear pairs of films rightly, and wrongly makes nitride faster than silica in dilute HF, and Ge slower than Si in H₂O₂.", "In our oxidations by peroxides, ωB97M-V is on average 14 kJ/mol (about 12% of the barrier) above CCSD(T) at 100 highest saddles whose O–O is over 1.7 Å, by up to 49, but on average level with it at 292 shorter ones. So a barrier with a long O–O is probably too high, and its choice between two mechanisms with unlike O–O lengths is unreliable.", "The products' complex is the lowest oxidised form that was found, which may lie further steps beyond the last saddle."], "members": [{"member": "GeH₂(SiH₃)–SiH₃", "ωB97M-V": 131.7, "PBE0-D3(BJ)": 115.7, "r²SCAN-D4": 87.9, "LC-ωPBE-D3(BJ)": 148.8, "CCSD(T)": 133.8, "ωB97M-V in C-PCM": 138.9}, {"member": "GeH(SiH₃)(OH)–SiH₃", "ωB97M-V": 87.0, "PBE0-D3(BJ)": 87.4, "r²SCAN-D4": 69.1, "LC-ωPBE-D3(BJ)": 122.4, "ωB97M-V in C-PCM": 84.7}, {"member": "Ge(SiH₃)(OH)₂–SiH₃", "ωB97M-V": 84.9, "PBE0-D3(BJ)": 79.8, "r²SCAN-D4": 68.3, "LC-ωPBE-D3(BJ)": 110.6, "CCSD(T)": 98.0, "ωB97M-V in C-PCM": 86.0}], "agreement": {"margin": 4.0, "all methods": {"on_each_member's_sign": {"agree": 3, "disagree": 0}, "on_each_pair's_order": {"agree": 2, "disagree": 0, "too_close_to_tell": 1}}, "PBE0-D3(BJ) against ωB97M-V": {"on_each_member's_sign": {"agree": 3, "disagree": 0}, "on_each_pair's_order": {"agree": 2, "disagree": 0, "too_close_to_tell": 1}, "mean_difference": -6.9, "mean_absolute_difference_as_percent_of_the_mean_size": 7.1, "mean_absolute_difference_in_changes_between_members_as_percent_of_their_mean_size": 35.0}, "r²SCAN-D4 against ωB97M-V": {"on_each_member's_sign": {"agree": 3, "disagree": 0}, "on_each_pair's_order": {"agree": 2, "disagree": 0, "too_close_to_tell": 1}, "mean_difference": -26.1, "mean_absolute_difference_as_percent_of_the_mean_size": 25.8, "mean_absolute_difference_in_changes_between_members_as_percent_of_their_mean_size": 58.1}, "LC-ωPBE-D3(BJ) against ωB97M-V": {"on_each_member's_sign": {"agree": 3, "disagree": 0}, "on_each_pair's_order": {"agree": 2, "disagree": 0, "too_close_to_tell": 1}, "mean_difference": 26.1, "mean_absolute_difference_as_percent_of_the_mean_size": 25.8, "mean_absolute_difference_in_changes_between_members_as_percent_of_their_mean_size": 39.1}, "ωB97M-V in C-PCM against ωB97M-V": {"on_each_member's_sign": {"agree": 3, "disagree": 0}, "on_each_pair's_order": {"agree": 2, "disagree": 0, "too_close_to_tell": 1}, "mean_difference": 2.0, "mean_absolute_difference_as_percent_of_the_mean_size": 3.5, "mean_absolute_difference_in_changes_between_members_as_percent_of_their_mean_size": 20.3}, "CCSD(T) against ωB97M-V": {"on_each_member's_sign": {"agree": 2, "disagree": 0}, "on_each_pair's_order": {"agree": 1, "disagree": 0}, "mean_difference": 7.6, "mean_absolute_difference_as_percent_of_the_mean_size": 7.0, "mean_absolute_difference_in_changes_between_members_as_percent_of_their_mean_size": 23.5}}}, {"quantity": "the free energy of the whole reaction with the neutral reagent, between separate molecules with no explicit water at 25 °C, in kJ/mol", "methods_and_checks": ["Each cluster is a free molecule, whose name gives the bond that breaks after a dash, or as atoms 1 and 2 of its SMILES, and one step's rate isn't a film's etch rate. The functionals' values are def2-TZVPD single points by PySCF 2.15.1, in SMD water unless another continuum is named, on B3LYP-D4's structures, which a learned potential proposed, and with B3LYP-D4's vibrations. Any CCSD(T) is Psi4 1.11's DLPNO, with MP2's correction to the basis limit and ωB97M-V's solvation. The separate reactants are the cluster alone, and the etchant with its waters, each at 1 mol/L but for water, which is pure.", "Against eight measured equilibria, ωB97M-V's net reactions are 28 kJ/mol (109%) too favourable for the four in which HF replaces a borate's OH, and 6 (47%) off on average for the rest."], "members": [{"member": "GeH₂(SiH₃)–SiH₃", "ωB97M-V": -418.4, "PBE0-D3(BJ)": -397.1, "r²SCAN-D4": -407.7, "LC-ωPBE-D3(BJ)": -411.7, "CCSD(T)": -424.4, "ωB97M-V in C-PCM": -416.4}, {"member": "GeH(SiH₃)(OH)–SiH₃", "ωB97M-V": -447.1, "PBE0-D3(BJ)": -425.2, "r²SCAN-D4": -437.4, "LC-ωPBE-D3(BJ)": -440.9, "CCSD(T)": -454.3, "ωB97M-V in C-PCM": -446.5}, {"member": "Ge(SiH₃)(OH)₂–SiH₃", "ωB97M-V": -456.6, "PBE0-D3(BJ)": -434.8, "r²SCAN-D4": -448.8, "LC-ωPBE-D3(BJ)": -449.6, "CCSD(T)": -465.3, "ωB97M-V in C-PCM": -457.1}], "agreement": {"margin": 4.0, "all methods": {"on_each_member's_sign": {"agree": 3, "disagree": 0}, "on_each_pair's_order": {"agree": 3, "disagree": 0}}, "PBE0-D3(BJ) against ωB97M-V": {"on_each_member's_sign": {"agree": 3, "disagree": 0}, "on_each_pair's_order": {"agree": 3, "disagree": 0}, "mean_difference": 21.7, "mean_absolute_difference_as_percent_of_the_mean_size": 4.9, "mean_absolute_difference_in_changes_between_members_as_percent_of_their_mean_size": 1.6}, "r²SCAN-D4 against ωB97M-V": {"on_each_member's_sign": {"agree": 3, "disagree": 0}, "on_each_pair's_order": {"agree": 3, "disagree": 0}, "mean_difference": 9.4, "mean_absolute_difference_as_percent_of_the_mean_size": 2.1, "mean_absolute_difference_in_changes_between_members_as_percent_of_their_mean_size": 7.6}, "LC-ωPBE-D3(BJ) against ωB97M-V": {"on_each_member's_sign": {"agree": 3, "disagree": 0}, "on_each_pair's_order": {"agree": 3, "disagree": 0}, "mean_difference": 6.63, "mean_absolute_difference_as_percent_of_the_mean_size": 1.5, "mean_absolute_difference_in_changes_between_members_as_percent_of_their_mean_size": 2.1}, "CCSD(T) against ωB97M-V": {"on_each_member's_sign": {"agree": 3, "disagree": 0}, "on_each_pair's_order": {"agree": 3, "disagree": 0}, "mean_difference": -7.3, "mean_absolute_difference_as_percent_of_the_mean_size": 1.7, "mean_absolute_difference_in_changes_between_members_as_percent_of_their_mean_size": 7.1}, "ωB97M-V in C-PCM against ωB97M-V": {"on_each_member's_sign": {"agree": 3, "disagree": 0}, "on_each_pair's_order": {"agree": 3, "disagree": 0}, "mean_difference": 0.7, "mean_absolute_difference_as_percent_of_the_mean_size": 0.2, "mean_absolute_difference_in_changes_between_members_as_percent_of_their_mean_size": 6.5}}}]}